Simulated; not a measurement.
{"formula": "CsPuCl6", "space_group": "P-31c", "property": "lattice thermal conductivity", "of": {"temperature_K": 300}, "method": {"name": "harmonic phonons by finite displacements in r²SCAN+rVV10", "program": "Our DFT code for the forces and phonopy 4.13 for the interpolation, with our own scripts for the force constants and sums", "known_error": "In our tests of r²SCAN, 11 of 136 crystals with a measured structure had an imaginary mode, and in 7 crystals whose lowest mode was at 20i to 73i cm⁻¹, VASP's lay within 9 cm⁻¹ of it."}, "notes": ["Its magnetic state has less symmetry than its space group, as has any distortion that comes with it, which can split modes, and where it makes two kinds of one named point, the softer is listed.", "The vibrations are calculated without spin–orbit coupling, which can shift them with such heavy atoms.", "We haven't tested the vibrations of any compound of Np, Pu, Am or Cm against measurement.", "The remaining notes are on the crystal's structure and ground state.", "A partly filled 5f shell has several states in r²SCAN, and a calculation can end in one that is up to 0.1 eV per atom above the lowest, with another gap and another ranking of the magnetic orders.", "r²SCAN puts the filled 5f levels of plutonium too high and the empty ones too low, so the real gap may be much wider than r²SCAN's, as it was by 1.5 to 2 eV in our tests of three dioxides.", "r²SCAN+rVV10 can choose the wrong magnetic order, or give one to a crystal that really has none."], "caution": "Some of these results are doubtful; see the notes after them.", "values": {"conductivity_W_per_m_K": null}, "structure": {"cell": {"a": 6.956, "c": 12.72}, "sites": [["Cs", "2c", "1/3", "2/3", 0.25], ["Pu", "2b", 0, 0, 0], ["Cl", "12i", 0.1148, 0.3352, 0.6132]], "relaxed_in": "r²SCAN+rVV10", "starting_structure": "a calculated one from the Alexandria database"}, "ground_state": {"method": "r²SCAN+rVV10", "program": "our DFT code", "energy_above_hull_meV_per_atom": 64, "magnetic_order": "antiferromagnetic"}, "notes_on_the_results": {"notes": ["No conductivity was calculated, since the Boltzmann equation needs every phonon to be real.", "There are imaginary modes at 6 of the 6 wavevectors that were calculated. The lowest calculated mode is 32i cm⁻¹ at Γ. It has 92% of its kinetic energy on Cl. Cl moves furthest. So the crystal would distort at 0 K, unless zero-point motion prevents it. Heat can make such a structure stable, which harmonic phonons can't show.", "The remaining notes are on the crystal's structure and ground state.", "The ground state's moments on plutonium are the spins alone, without the orbital moments that spin–orbit coupling brings. The real moments on plutonium, and their order, may be quite different, or they may vanish."]}, "run_times": {"this_property": ["Our DFT code, r²SCAN+rVV10 single point, 96 runs (spin-polarised): from 13 min (32 atoms, 32 k-points) to 3.5 h (64 atoms, 16 k-points) on 16 vCPUs, summing to 102 h.", "Our DFT code, r²SCAN+rVV10 single point, 22 runs (64 atoms, 16 k-points, spin-polarised): 29 min to 1.8 h each on 32 vCPUs, summing to 26 h.", "Our DFT code, r²SCAN+rVV10 single point, with its SCF unconverged, 15 runs (64 atoms, 16 k-points, spin-polarised): 71 min to 3.3 h each on 16 vCPUs, summing to 27 h.", "Our DFT code, PBEsol+U single point, with its SCF unconverged (32 atoms, 8 k-points, spin-polarised): 3.9 min on 4 vCPUs (Intel Xeon).", "Our DFT code, PBEsol+U single point, 2 runs (32 atoms, spin-polarised): 50 s (45 k-points) and 3.0 min (8 k-points) on 16 vCPUs (AMD EPYC).", "Our DFT code, PBEsol+U single point (32 atoms, 8 k-points, spin-polarised): 93 s on 4 vCPUs (Intel Xeon).", "Our DFT code, PBEsol+U search for the lowest filling of the orbitals (32 atoms, 4 k-points, spin-polarised, light settings): 9.6 min on 4 vCPUs (Intel Xeon).", "Our DFT code, PBEsol+U relaxation (32 atoms, 20 k-points, spin-polarised, 7 steps): 4.3 min on 16 vCPUs (AMD EPYC).", "Our DFT code, PBEsol+U single point with band energies, 2 runs (32 atoms, 45 k-points, spin-polarised): 64 s (bands at 24 k-points) and 3.3 min (bands at 55 k-points) on 16 vCPUs.", "Our DFT code, PBEsol+U DFPT permittivity and Born charges with their ground state (32 atoms, 24 k-points, 32-point k-mesh for the field's response in a reduced basis, spin-polarised): 10 min on 32 vCPUs (AMD EPYC).", "phonopy, phonon spectrum and thermal properties from given force constants (16 atoms): 5 s on 4 vCPUs (AMD EPYC).", "phonopy, phonon density of states from given force constants (16 atoms): 2 s on 4 vCPUs (AMD EPYC).", "Together these used 2915 vCPU-hours."]}}